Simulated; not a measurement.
{"formula": "LaAlO3", "space_group": "Pm-3m", "property": "band gap's change with temperature", "method": {"name": "the non-adiabatic theory of Allen, Heine and Cardona, with r²SCAN's electrons and harmonic phonons from displaced atoms in a supercell", "program": "VASP 6.6.1, with our DFT code for the Born charges and the electronic permittivity; phonopy 4.13.0 to test the phonons; and our own scripts for the force constants", "known_error": "In our tests on tetrahedral group IV, III–V and II–VI semiconductors, 12 slopes near 300 K were typically 12% off measurement, mostly too gentle, and 15 zero-point shifts 40% off (most against the values in Miglio et al., arXiv:2011.12765), mostly too large in size, but other crystals may err far more: in LiH the method missed nearly all of the gap's measured fall from 0 to 300 K."}, "notes": ["The remaining notes are on the crystal's structure and ground state.", "A measured crystal that otherwise matches it is reported with a distortion to a lower symmetry, which the calculated one lacks.", "The gap in r²SCAN is typically 20 to 30% too narrow, by our tests."], "values": {"slope_at_300_K_meV_per_K": null, "zero_point_shift_meV": null, "shift_at_300_K_meV": null}, "structure": {"cell": {"a": 3.787}, "sites": [["La", "1a", 0, 0, 0], ["Al", "1b", 0.5, 0.5, 0.5], ["O", "3c", 0, 0.5, 0.5]], "relaxed_in": "r²SCAN", "starting_structure": "a calculated one from the Materials Project"}, "measured": ["The measured band gap is 5.6 eV, an indirect gap, at room temperature, from Tauc plots, on a single crystal, for the crystal whose published structure has space group R-3c (Nepomniashchaia et al., Optical Materials Express, 2022).", "A measured gap includes the effects of vibrations and of spin–orbit coupling, which usually narrow it, and an optical one is lower again by the exciton's binding. Where the gap is indirect, a value that isn't said to be direct or indirect may be the lowest direct gap."], "ground_state": {"method": "r²SCAN", "program": "our DFT code", "energy_above_hull_meV_per_atom": 0, "band_gap_eV": 4.02, "magnetic_order": "none"}, "notes_on_the_results": {"notes": ["No shift is given. In r²SCAN it has an imaginary phonon, of 13i meV, away from Γ, so there are no harmonic vibrations to average over. Anharmonicity, which is left out, may still hold a warm crystal in this structure."]}, "run_times": {"this_property": ["Our DFT code, r²SCAN single point (5 atoms, 256 k-points): 2 s on 4 vCPUs (AMD EPYC).", "Our DFT code, r²SCAN DFPT permittivity and Born charges with their ground state (5 atoms, 256 k-points): 8 s on 4 vCPUs (AMD EPYC).", "The learned potential PET-MAD, relaxation, and quasi-harmonic phonons in supercells (5-atom unit cell): 60 s on 4 vCPUs (AMD EPYC).", "The learned potential PET-OMat, relaxation, and quasi-harmonic phonons in supercells (5-atom unit cell): 40 s on 4 vCPUs (AMD EPYC)."]}}